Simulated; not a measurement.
{"formula": "Na2HgO2", "space_group": "I4/mmm", "property": "point defect", "of": {"defect": "Na vacancy"}, "method": {"name": "r²SCAN supercell at one k-point, searched from several starting structures in PBEsol, corrected for its size, and set against HSE06's band edges", "program": "VASP 6.6.1, with our DFT code for the band edges and the permittivity, and pydefect 0.10.1 for the correction", "known_error": "This sort of defect wasn't checked systematically, but donors' levels deeper than 0.1 eV were 0.4 eV from measured ones on average, and anion vacancies' 0.6 eV, and localised holes were up to 0.8 eV too deep; formation energies were 0.5 eV off for Schottky and Frenkel pairs, nearly all in halides, and a like calculation of neutral oxygen vacancies was 0.8 eV off."}, "notes": ["Charges from +1 to −1 were calculated, in a supercell of 60 atoms whose images lie 9.8 Å apart. There, at one mean-value k-point, away from Γ, VASP relaxed eight defect structures with PBEsol, and then, with r²SCAN, the best at each charge that the defect held. A relaxation stops, often at its first step in the second functional, once it is predicted to gain under 4 meV more in the first or 8 meV in the second, and that gain is counted. One that runs out of steps may have up to 50 meV left. The size correction (after Kumagai and Oba) uses a static permittivity of 5.8 to 7.3 by axis.", "O₂ is taken as no richer than at 1000 K and 1 bar, and all else is at 0 K.", "The remaining notes are on the crystal's structure and ground state.", "The gap in r²SCAN is typically 20 to 30% too narrow, by our tests."], "caution": "Some of these results are doubtful; see the notes after them.", "structure": {"cell": {"a": 3.388, "c": 13.296}, "sites": [["Na", "4e", 0, 0, 0.3229], ["Hg", "2a", 0, 0, 0], ["O", "4e", 0, 0, 0.1487]], "relaxed_in": "r²SCAN", "starting_structure": "a measured one from the Crystallography Open Database"}, "values": {"host_band_gap_eV": 2.96, "stable_charges": [0, -1], "further_charges_may_be_stable": true, "transition_levels": [{"charges": "0/-1", "above_valence_band_eV": 0.88, "below_conduction_band_eV": 2.07}], "formation_energy_with_fermi_level_at_valence_band_top_eV": {"+1": 2.61, "0": 2.33, "-1": 3.21}, "formation_energy_with_fermi_level_in_mid_gap_eV": 1.73, "growth_for_these_energies": {"favours_the_defect": "most", "chemical_potentials_from_elements_at_0_K_eV": {"Na": -1.92}, "in_equilibrium_with": ["elemental Hg", "O₂ gas at 1000 K and 1 bar"]}, "opposite_growth": {"chemical_potentials_from_elements_at_0_K_eV": {"Na": -1.05}, "in_equilibrium_with": ["elemental Hg", "solid Na₂O from the Materials Project"], "adds_to_formation_energy_eV": 0.87}, "unpaired_electrons": {"0": 1, "-1": 0}}, "ground_state": {"method": "r²SCAN", "program": "our DFT code", "energy_above_hull_meV_per_atom": 0, "magnetic_order": "none"}, "notes_on_the_results": {"notes": ["Aligned by the mean electrostatic potential, HSE06's valence-band top lies 0.75 eV below r²SCAN's, and its conduction-band bottom 0.11 eV above r²SCAN's, whose gap is 2.09 eV with the supercell's settings. These values leave out spin–orbit coupling, which narrows the ground state's gap by 0.09 eV. Unless it is said below, a deep level stays put while those edges move, so its depth changes by that edge's shift.", "At the level (0/−1) the hole is localised on a single O (one with 1 Hg and 4 Na neighbours), though it is at the point of spreading. Its energy is taken from the orbital that it empties, in the distorted cell with that orbital filled, since r²SCAN would spread it out, and moves with the valence-band top from r²SCAN to HSE06. In our tests holes that spread this far over their neighbours came out 0.2 to 0.3 eV too deep in a cell of the usual size. It isn't known whether the defect can turn positive, since no starting structure put a second hole into the first one's distortion.", "At a charge of −1, its 5 nearest O (at first 2.32 to 2.43 Å away) move about 0.2 Å outwards. At a charge of 0 the defect has the localised hole. 41% of its orbital is on one O, with 34% in all on three more O and 7% on one Hg nearby. The first O's bond to Hg, of 1.97 Å, hardly changes, and its 4 bonds to Na, of 2.25 to 2.41 Å, lengthen by between 0.01 and 0.19 Å.", "At a charge of +1 it or the atoms near it can rearrange, but the best such structure that was found misses being stable by 0.28 eV where it comes nearest: one O atom nearby moves 1.0 Å towards the site, and then has 1 O at 1.52 Å, while one other O atom moves 0.9 Å towards the site.", "The following capture's numbers are only for information, and aren't settled, since the carrier is loosely trapped, and in GaN such a one's emission came out 0.8 eV too low. At a charge of 0 the defect can capture an electron from the conduction-band bottom, which frees 2.07 eV. The atoms then move, by 1.9 amu^½ Å in mass-weighted distance, and give 0.42 eV to phonons, so the emission peaks at 1.66 eV. Of that relaxation, 0.22 eV is the correction for the cell's size, mostly for the ions' polarisation beyond it. The motion and its forces are only those within the cell. By the forces that set off that motion, the phonons' mean energy is 44 meV, and so the Huang–Rhys factor is 9.4. That makes the band 0.32 eV wide at half its height in the cold, and 0.38 eV at 300 K. The two states' parabolas cross 1.6 eV up, which is the classical barrier to capture without light. Any error in HSE06's gap passes into these energies.", "By this method a hole also traps itself in the perfect crystal, by perhaps 0.25 eV, so no more than the rest of its depth binds it to the defect.", "Only the nearest neighbours are listed, so longer bonds may be left out. HSE06 often makes so wide a gap too narrow, by a few tenths of an eV or, in the widest, by over 2 eV, so levels may lie further from one edge or both than is given, and one just inside the true gap may be missed. The edges' error also passes into the formation energies of charged states, and of those with a shallow or localised carrier.", "The remaining notes are on the crystal's structure and ground state.", "Learned potentials relaxed some other structures of this formula and put them higher, and DFT didn't calculate them, so one may still be lower."]}, "run_times": {"this_property": ["Our DFT code, r²SCAN single point (5 atoms, 147 k-points): 3 s on 4 vCPUs (AMD EPYC).", "Our DFT code, HSE06 single point with band energies, 2 runs (5 atoms, 147 k-points): 14 s (bands at 1 k-point) and 19 s (bands at 2 k-points) on 16 vCPUs (AMD EPYC).", "Our DFT code, r²SCAN single point with band energies (5 atoms, 243 k-points, bands at 4 k-points): 5 s on 4 vCPUs (AMD EPYC).", "Our DFT code, r²SCAN DFPT Γ-point phonons, permittivity and Born charges with their ground state (5 atoms, 243 k-points, further k-points of its own for the field's response): 24 s on 4 vCPUs (AMD EPYC).", "pydefect, finite-size charge corrections, 13 runs: 2 to 4 s each on 4 vCPUs (AMD EPYC), summing to 39 s.", "Its runs, timed or not, include those on the perfect crystal, and any on an element, but not those behind its hull of competing phases."]}}